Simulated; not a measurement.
{"defect": "Ga in place of Si", "place": "5.7 Å into the amorphous SiO₂ from interface 2, amorphous InGaZnO₄ over amorphous SiO₂", "stack": "amorphous SiO₂ on amorphous InGaZnO₄", "series": ["Ga on the Si site of amorphous SiO₂ in a stack of amorphous SiO₂ on amorphous InGaZnO₄, by its depth at interface 2, amorphous InGaZnO₄ over amorphous SiO₂"], "model": "The clean cell has 245 atoms and is 11.0 × 11.0 Å in the plane. It repeats 14 Å of amorphous InGaZnO₄ and 12 Å of amorphous SiO₂, with no vacuum. The periodic stack has 14 Å of amorphous InGaZnO₄ and 12 Å of amorphous SiO₂, with two abrupt interfaces and no hydrogen. Both glasses were melted and quenched together, with walls to keep their cations from mixing, on the learned potential NEP89, and then annealed on the learned potential PET-MAD, while a restraint kept the layers from polarising along the normal. This one was chosen from 8 that r²SCAN relaxed, by their energies, gaps, built-in fields and odd coordinations. r²SCAN aged it by keeping whichever of 644 local disturbances lowered it, and relaxed its atoms and its period at a fixed area. The disorder of so small a cell leaves a built-in field of about 0.6 V/nm in the amorphous SiO₂, in r²SCAN. It is one model of many possible local structures.", "method": "Plane-wave PAW DFT in our DFT code, with waves that fade out about a cutoff of 510 eV and end at 561, the one k-point (¼, ¼, ¼) and 0.01 eV of Gaussian smearing. The meta-GGA r²SCAN and the screened hybrid HSE06 each relaxed all the atoms, at a fixed lattice. The learned potential PET-MAD, which knows no charge, relaxed 48 starts near this site and proposed 11 forms. Rough neutral single points, and then the relaxed states' orbitals, suggested which charges could be stable with the Fermi level between about -0.8 and 4.2 eV on HSE06's scale below. No charge past ±4 was tried, nor past ±2 in a cell that differs from the clean one only by an O atom or an added H. r²SCAN relaxed the likeliest forms, and some that were built by rule, with the charge +1, 0 or −1. In each charge that it held, it also relaxed any new form among the lowest two that another learned potential found from those forms and 32 or more distortions. That search had two rounds, whose starts and forms are counted together, repeats included. The second had more and other distortions, and handed up to twice as many forms to r²SCAN. HSE06 relaxed the lowest of them and further starts, with the charge +1, 0 or −1. Each charge's lowest state was then solved again, in every functional, with a free spin and a search for lower electronic states. A charge counts only if it stays at the defect. Its periodic images are removed by this study's own solution of Komsa and Pasquarello's model, with a Gaussian charge and a fitted dipole between layers of calculated permittivity, lined up at the far atoms. As a check, HSE06 relaxed each state again in a cell of twice the area, without that search. A layer's band edges are calculated apart, in the same functional on a k-mesh, and lined up by the potential at its inner atoms. They are the bulk material's, and lack a thin layer's confinement, though a monolayer's are those of the lone sheet. A crystal's have r²SCAN's shift from spin–orbit coupling, which nothing else has, and a glass's lie in the tails of its bands. No energy has vibrations or temperature.", "known_errors": "Against 10 measured levels of dangling bonds at Si and SiC under SiO₂, HSE06 was 0.58 eV off on average (28% of the gap). That failed our check, as it did no better between like cases than predicting no change. On Si its +1/0 levels were on average 0.31 eV too low (28%), and its 0/−1 levels 0.13 eV too high (12%). On SiC those of a C adatom over a second-layer C, which may not be the measured centre, were 2.01 eV too high (62%). Against 46 measured levels of main-group defects in bulk crystals, placed in the middle of such stacks' channels, HSE06 gave a value for 43, and was 0.13 eV off on average (7% of the gap). That missed our marks, but beat predicting no change between like cases. Against 24 measured levels of transition metals placed likewise, HSE06 was 0.18 eV off on average (13% of the gap). That passed our check. Against 9 measured levels in insulators, which are less surely assigned, HSE06 gave a value for 7, and was 0.54 eV off on average (8% of the insulator's calculated gap), mostly too low. That missed our marks, but beat predicting no change between like cases. Against 36 measured valence offsets at insulators, HSE06 was 0.73 eV off on average (36% of their size), mostly too low. That missed our marks, but beat predicting no change between like cases. HSE06's isotropic hyperfine couplings were a median of 22% from 9 measured ones. That missed our marks, but beat predicting no change between like cases. This stack's HSE06 barrier for holes from amorphous InGaZnO₄ into amorphous SiO₂, as a mean over its interfaces, is 0.81 eV (51%) under one laboratory's measurement. A 4×4 k-mesh moved r²SCAN's formation energies of seven defects by up to 0.03 eV (about 1%) in a stack on Si that is 12 Å wide, and a Si vacancy's by 0.18 eV (about 5%) in one of 11 Å. The search for forms had one round unless the method says two, and it can miss a lower one, above all in a glass. After one round, a harder search put some charge over 0.1 eV lower in r²SCAN in 18 of 70 random defects, by 0.55 eV on average (19% of those formation energies) and up to 1.3. After two, a third round did so in 8 of 50 others, by 0.47 eV on average (23% of those formation energies) and up to 1.0. A state with fewer than two unpaired electrons had our DFT code's light search for lower electronic states, and its standard one lowered none of 180 such states. In 139 defects, VASP's r²SCAN levels on the same structures differed by 0.02 eV on average (0.8% of the first layer's HSE06 gap).", "notes": ["In HSE06's charge +1 the stack's own anions have bonded to each other (O110–O238), which takes two holes. A level that makes such a bond may be the stack's own, and the search reaches it beside only some defects.", "The defect may have further levels in its own layer's wider gap, since a charge whose orbital lies in the bands of amorphous InGaZnO₄ can't be kept on it here."], "conventions": "Edges, levels and orbitals count from each functional's own valence edge of amorphous InGaZnO₄, where that layer comes nearest to the defect. A formation energy has the Fermi level there, and exchanges atoms with α-Ga and Si. A solid element has its r²SCAN structure, a dense k-mesh, and no spin unless it's Cr, Mn, Fe, Co or Ni. A hybrid's energy for a metal is a doubtful zero, as the program often warned there of an unstable state, and its search lowered Co and Ni by 0.1 to 0.3 eV an atom. Atoms keep their numbers in the clean stack. The near atoms' places count from the defect's centre, with z across the layers. Each is at its periodic image nearest that, so a bond may cross the cell's edge. An IAO charge is an atom's charge in our DFT code's intrinsic atomic orbitals. A distortion includes any shift of whole layers against each other, which so small a cell can exaggerate.", "the_site_in_the_clean_stack_in_HSE06": {"atoms": [{"atom": "Si142", "bonds_angstrom": ["O 1.598", "O 1.604", "O 1.614", "O 1.622"], "bond_angles_degrees": [105.3, 109.2, 109.2, 109.8, 110.0, 113.2], "iao_charge": 1.84}]}, "band_edges_eV": {"HSE06": {"amorphous InGaZnO₄": {"valence": 0.0, "conduction": 2.62}, "amorphous SiO₂": {"valence": -0.78, "conduction": 6.69}}, "HISS": {"amorphous InGaZnO₄": {"valence": 0.0, "conduction": 3.55}, "amorphous SiO₂": {"valence": -0.92, "conduction": 7.62}}, "TASK": {"amorphous InGaZnO₄": {"valence": 0.0, "conduction": 2.47}, "amorphous SiO₂": {"valence": -0.98, "conduction": 7.51}}, "r²SCAN": {"amorphous InGaZnO₄": {"valence": 0.0, "conduction": 1.51}, "amorphous SiO₂": {"valence": -0.77, "conduction": 5.59}}}, "lowest held charges as the Fermi level rises through the gap of amorphous InGaZnO₄": {"HSE06": ["+1", "−1"], "HISS": ["+1", "−1"], "TASK": ["+1", "−1"], "r²SCAN": ["+1", "−1"]}, "charge_transition_levels": [{"charges": "+1/0", "eV": {"HSE06": 1.46, "HISS": 2.01, "TASK": 0.23, "r²SCAN": 0.32}, "against amorphous InGaZnO₄": {"in the gap": ["HSE06", "HISS", "TASK", "r²SCAN"]}, "in_HSE06": {"both_charges_can_be_the_lowest": false, "mass_weighted_distortion_angstrom_root_u": 14.6, "note": "The two charges differ in their bonds, so the distortion and any relaxation energy include that rebonding, which may have a barrier.", "from the edges of amorphous InGaZnO₄, eV": {"over_valence": 1.46, "under_conduction": 1.16}, "from the edges of amorphous SiO₂, eV": {"over_valence": 2.24, "under_conduction": 5.23}, "eV in a cell of twice the area": 1.3}}, {"charges": "+1/−1", "eV": {"HSE06": 1.19, "HISS": 1.63, "TASK": 0.1, "r²SCAN": 0.27}, "against amorphous InGaZnO₄": {"in the gap": ["HSE06", "HISS", "TASK", "r²SCAN"]}, "in_HSE06": {"both_charges_can_be_the_lowest": true, "mass_weighted_distortion_angstrom_root_u": 13.3, "note": "The two charges differ in their bonds, so the distortion and any relaxation energy include that rebonding, which may have a barrier.", "from the edges of amorphous InGaZnO₄, eV": {"over_valence": 1.19, "under_conduction": 1.43}, "from the edges of amorphous SiO₂, eV": {"over_valence": 1.97, "under_conduction": 5.5}, "eV in a cell of twice the area": 1.13}}, {"charges": "0/−1", "eV": {"HSE06": 0.92, "HISS": 1.24, "TASK": -0.03, "r²SCAN": 0.22}, "against amorphous InGaZnO₄": {"in the gap": ["HSE06", "HISS", "r²SCAN"], "under the valence edge": ["TASK"]}, "in_HSE06": {"both_charges_can_be_the_lowest": false, "mass_weighted_distortion_angstrom_root_u": 5.3, "from the edges of amorphous InGaZnO₄, eV": {"over_valence": 0.92, "under_conduction": 1.71}, "from the edges of amorphous SiO₂, eV": {"over_valence": 1.7, "under_conduction": 5.77}, "at the fixed atoms of charge 0": {"vertical_level_eV": 2.8, "relaxation_energy_eV": 1.88}, "eV in a cell of twice the area": 0.96}}], "U = E(q+1) + E(q−1) − 2E(q), in eV, by q": {"0": {"HSE06": -0.54, "HISS": -0.77, "TASK": -0.25, "r²SCAN": -0.1}}, "charge_states": [{"charge": "+1", "formation_energy_eV": {"HSE06": 4.64, "HISS": 4.52, "r²SCAN": 5.58}, "in_HSE06": {"net_spin_moment_mu_B": 0, "atoms": [{"atom": "Ga246", "bonds_angstrom": {"O84": 1.744, "O139": 1.76, "O238": 1.809, "O110": 2.085}, "bond_angles_degrees": [44.6, 105.1, 107.0, 110.3, 122.9, 123.6], "iao_charge": 1.28}, {"atom": "In30", "bonds_angstrom": {"O107": 1.978, "O123": 2.062, "O202": 2.074, "O176": 2.075}, "bond_angles_degrees": [86.7, 102.3, 107.8, 111.7, 117.7, 131.5], "iao_charge": 1.32, "iao_charge_in_the_clean_stack": 1.3}, {"atom": "O127", "bonds_angstrom": {"Si157": 1.62, "Si171": 1.628}, "bond_angles_degrees": [154.0], "iao_charge": -0.92, "iao_charge_in_the_clean_stack": -0.91}, {"atom": "Zn54", "bonds_angstrom": {"O62": 1.974, "O205": 2.012, "O224": 2.122, "O108": 2.178}, "bond_angles_degrees": [78.9, 104.9, 107.0, 111.4, 115.5, 136.4], "iao_charge": 1.52, "iao_charge_in_the_clean_stack": 1.52}, {"atom": "O61", "bonds_angstrom": {"Ga11": 1.811, "Ga14": 1.822}, "bond_angles_degrees": [134.1], "iao_charge": -0.89, "iao_charge_in_the_clean_stack": -0.92}, {"atom": "Si171", "bonds_angstrom": {"O190": 1.597, "O182": 1.603, "O86": 1.628, "O127": 1.628}, "bond_angles_degrees": [105.4, 106.6, 106.8, 107.0, 114.9, 116.4], "iao_charge": 1.83, "iao_charge_in_the_clean_stack": 1.85}, {"atom": "O238", "bonds_angstrom": {"O110": 1.5, "Ga246": 1.809}, "bond_angles_degrees": [77.5], "iao_charge": -0.42, "iao_charge_in_the_clean_stack": -0.92}], "new_bonds_angstrom": {"Zn54–O108": 2.18, "O84–Ga246": 1.74, "O110–O238": 1.5, "O110–Ga246": 2.09, "O127–Si171": 1.63, "O139–Ga246": 1.76, "O238–Ga246": 1.81}, "broken_bonds_angstrom": {"In30–O127": 3.16, "Zn54–O61": 2.89, "Si171–O238": 3.87}, "largest_move_of_a_host_atom_angstrom": {"within 5 Å": 1.31, "beyond": 0.69}, "included_correction_for_periodic_images_eV": 0.01, "near_atoms_angstrom": {"Ga246": [-0.04, 0.5, -0.26], "O238": [0.64, -1.16, -0.03], "O110": [0.19, -0.8, 1.35], "O84": [-1.75, 0.81, -0.43], "O139": [0.81, 1.97, 0.22], "Si163": [1.42, -1.31, 2.35], "O120": [-0.38, 1.8, 2.6], "Si145": [0.33, 2.8, 1.5], "Si173": [-3.06, 1.0, 0.43], "O190": [-0.27, 0.01, -3.43], "O186": [2.81, -0.67, 1.88], "O101": [-0.26, 2.3, -2.6], "O126": [-2.83, 0.98, 2.03], "O235": [1.38, -2.89, 2.23], "O182": [-1.0, -2.4, -3.06], "Si171": [0.07, -1.49, -3.84], "O86": [1.54, -2.05, -3.42], "O239": [1.7, 3.37, 2.12], "O107": [1.64, 1.48, -5.13], "O127": [-0.02, -1.57, -5.46], "In30": [1.32, 0.86, -6.98], "Si157": [0.28, -2.23, -6.91], "O176": [-0.25, 2.06, -7.59], "O202": [1.0, -1.04, -7.76], "O123": [3.05, 0.9, -8.11], "Ga11": [-0.03, 3.07, -9.4], "Ga14": [3.18, 2.14, -9.49], "O61": [1.44, 2.22, -10.02], "O205": [-0.4, 3.93, -11.18], "O224": [1.68, 1.16, -12.84], "Zn54": [0.51, 2.93, -12.66], "O62": [1.45, 4.27, 12.55], "O108": [-1.57, 2.73, 13.08]}}, "change of HSE06's formation energy in a cell of twice the area, eV": 0.14, "higher_forms_without_the_electronic_search": {"r²SCAN": [{"eV_higher": 0.44, "net_spin_moment_mu_B": 0, "new_bonds_angstrom": {"Zn54–O108": 2.19, "O84–O110": 1.51, "O110–Ga246": 1.8, "O127–Si171": 1.63, "O139–Ga246": 1.76, "Si163–O238": 1.6, "O238–Ga246": 1.75}, "broken_bonds_angstrom": {"In30–O127": 3.15, "Zn54–O61": 2.85, "O110–Si163": 4.56, "Si171–O238": 5.32}}, {"eV_higher": 0.66, "net_spin_moment_mu_B": 0, "new_bonds_angstrom": {"Zn54–O108": 2.14, "O84–Ga246": 1.77, "O110–Ga246": 1.78, "O127–Si171": 1.66, "O139–Ga246": 1.79, "O190–O238": 1.51, "O238–Ga246": 2.26}, "broken_bonds_angstrom": {"In30–O127": 3.1, "Zn54–O61": 2.95}}]}}, {"charge": "0", "formation_energy_eV": {"HSE06": 6.1, "HISS": 6.53, "r²SCAN": 5.9}, "in_HSE06": {"net_spin_moment_mu_B": 1, "atoms": [{"atom": "Ga246", "bonds_angstrom": {"O238": 1.745, "O110": 1.769, "O84": 1.85, "O139": 1.886}, "bond_angles_degrees": [73.4, 109.1, 112.0, 117.4, 118.0, 119.0], "iao_charge": 1.25}, {"atom": "O139", "bonds_angstrom": {"Si145": 1.641, "Ga246": 1.886}, "bond_angles_degrees": [129.5], "iao_charge": -0.64, "iao_charge_in_the_clean_stack": -0.92}, {"atom": "O84", "bonds_angstrom": {"Si173": 1.628, "Ga246": 1.85}, "bond_angles_degrees": [140.1], "iao_charge": -0.69, "iao_charge_in_the_clean_stack": -0.93}], "new_bonds_angstrom": {"O84–Ga246": 1.85, "O110–Ga246": 1.77, "O139–Ga246": 1.89, "O238–Ga246": 1.75}, "largest_move_of_a_host_atom_angstrom": {"within 5 Å": 0.49, "beyond": 0.27}, "hirshfeld_spins": {"O139": 0.49, "O84": 0.41}, "hyperfine_couplings_MHz": [{"atom": "O139", "isotope": "O-17", "isotropic": -56.5, "principal_values": [-230.6, 29.8, 31.1]}, {"atom": "O84", "isotope": "O-17", "isotropic": -61.3, "principal_values": [-209.2, 12.3, 12.9]}, {"atom": "Ga246", "isotope": "Ga-69", "isotropic": -92.2, "principal_values": [-95.2, -91.7, -89.8]}, {"atom": "O239", "isotope": "O-17", "isotropic": -13.5, "principal_values": [-25.3, -7.6, -7.5]}], "localised_orbitals": [{"eV": 1.77, "spin": "down", "filling": 0.0, "share_on_the_near_atoms": 0.94, "largest_shares": {"O139": 0.46, "O84": 0.39}}], "included_correction_for_periodic_images_eV": 0.0, "near_atoms_angstrom": {"Ga246": [0.0, 0.0, 0.0], "O238": [0.76, -0.83, -1.33], "O110": [0.12, -0.73, 1.61], "O84": [-1.66, 0.75, -0.3], "O139": [0.22, 1.87, 0.15], "Si171": [0.25, -1.27, -2.79], "Si163": [1.34, -1.32, 2.43], "Si145": [0.15, 2.82, 1.49], "Si173": [-3.05, 1.08, 0.49], "O120": [-0.42, 1.95, 2.74], "O186": [2.76, -0.72, 1.87], "O101": [-0.28, 2.35, -2.68], "O190": [-0.39, -0.02, -3.57], "O126": [-2.84, 1.09, 2.08], "O182": [-0.94, -2.37, -2.71], "O235": [1.34, -2.92, 2.3], "O239": [1.71, 3.16, 1.69]}}, "change of HSE06's formation energy in a cell of twice the area, eV": -0.02}, {"charge": "−1", "formation_energy_eV": {"HSE06": 7.02, "HISS": 7.77, "r²SCAN": 6.12}, "in_HSE06": {"net_spin_moment_mu_B": 0, "atoms": [{"atom": "Ga246", "bonds_angstrom": {"O238": 1.784, "O84": 1.804, "O139": 1.817, "O110": 1.818}, "bond_angles_degrees": [100.0, 107.1, 109.3, 109.5, 113.5, 116.9], "iao_charge": 1.21}], "new_bonds_angstrom": {"O84–Ga246": 1.8, "O110–Ga246": 1.82, "O139–Ga246": 1.82, "O238–Ga246": 1.78}, "largest_move_of_a_host_atom_angstrom": {"within 5 Å": 0.44, "beyond": 0.17}, "included_correction_for_periodic_images_eV": 0.13, "near_atoms_angstrom": {"Ga246": [-0.02, 0.21, -0.02], "O238": [0.72, -0.79, -1.3], "O110": [0.04, -0.69, 1.56], "O84": [-1.73, 0.67, -0.37], "O139": [0.7, 1.85, 0.27], "Si163": [1.26, -1.26, 2.37], "Si171": [0.23, -1.25, -2.73], "Si145": [0.3, 2.77, 1.48], "Si173": [-3.03, 0.96, 0.45], "O120": [-0.39, 1.91, 2.72], "O186": [2.7, -0.63, 1.91], "O101": [-0.28, 2.34, -2.69], "O190": [-0.41, -0.04, -3.59], "O126": [-2.83, 1.01, 2.06], "O182": [-0.95, -2.38, -2.7], "O235": [1.32, -2.86, 2.21], "O239": [1.69, 3.39, 2.02]}}, "change of HSE06's formation energy in a cell of twice the area, eV": 0.02}], "to_add_to_HSE06's_formation_energies_eV": {"with Si from amorphous SiO₂ that is in equilibrium with the element O": -8.58}, "agreement_of_the_functionals": {"formation_energies_of_one_sign": "3 of 3"}, "run_times": ["r²SCAN relaxation in our DFT code, 20 runs (245 atoms): 102 to 659 s each on 16 vCPUs (AMD EPYC, AMD EPYC 9755, Intel Xeon, Intel Xeon 6975P-C).", "search of the defect's forms with the learned potential PET-MAD, 2 runs (245 atoms): 265 to 416 s each on 16 vCPUs (AMD EPYC).", "r²SCAN single point with a search for lower states in our DFT code, 4 runs (245 atoms): 126 to 779 s each on 16 vCPUs (AMD EPYC, Intel Xeon).", "r²SCAN rough single points on the proposed forms in our DFT code, 3 runs (245 atoms): 49 to 181 s each on 16 vCPUs (AMD EPYC, Intel Xeon).", "relaxations with a learned potential, and not DFT, 5 runs (245 atoms): 5 to 13 s each on one shared H100.", "HSE06 relaxation in our DFT code (245 atoms): 22 s on one H200.", "HSE06 single point with a search for lower states in our DFT code (245 atoms): 39 s on one H200.", "HSE06 relaxation in our DFT code, 2 runs (245 atoms): 701 to 1,952 s each on 16 vCPUs (AMD EPYC 9755, Intel Xeon).", "HSE06 relaxation in our DFT code, 2 runs (245 atoms): 857 to 2,805 s each on 32 vCPUs (AMD EPYC).", "HSE06 single point with a search for lower states in our DFT code, 5 runs (245 atoms): 683 to 3,743 s each on 32 vCPUs (AMD EPYC, Intel Xeon).", "HISS single point with a search for lower states in our DFT code, 3 runs (245 atoms): 644 to 984 s each on 32 vCPUs (AMD EPYC).", "HISS single point with a search for lower states in our DFT code (245 atoms): 61 s on one H200.", "TASK single point with a search for lower states in our DFT code, 4 runs (245 atoms): 119 to 411 s each on 16 vCPUs (AMD EPYC, Intel Xeon).", "HSE06 relaxation in our DFT code, 4 runs (490 atoms): 27 to 86 s each on one H100."]}